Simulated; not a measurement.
{"formula": "TlIn5S6", "space_group": "P2_1/m", "property": "a calculation that gave no result", "of": {"calculation": "a search for hops corrected by DFT", "settings": {"ion": "S", "by": "vacancy", "directions": 1}}, "method": {"name": "a search for hops corrected by DFT, for the crystal as relaxed in r²SCAN+rVV10", "program": "UPET 0.3.1, and the DFT code"}, "notes": ["The remaining notes are on the crystal's structure and ground state.", "The gap in r²SCAN+rVV10 is typically 20 to 30% too narrow, by our tests."], "structure": {"cell": {"a": 8.796, "b": 3.924, "c": 17.499, "beta": 95.25}, "sites": [["Tl", "2e", 0.1185, 0.25, 0.2168], ["In", "2e", 0.1982, 0.25, 0.007], ["In", "2e", 0.3892, 0.25, 0.888], ["In", "2e", 0.4665, 0.25, 0.3838], ["In", "2e", 0.7305, 0.25, 0.3126], ["In", "2e", 0.8438, 0.25, 0.5447], ["S", "2e", 0.1938, 0.25, 0.7671], ["S", "2e", 0.3373, 0.25, 0.5071], ["S", "2e", 0.4441, 0.25, 0.1333], ["S", "2e", 0.7028, 0.25, 0.6684], ["S", "2e", 0.9074, 0.25, 0.9244], ["S", "2e", 0.966, 0.25, 0.4119]], "relaxed_in": "r²SCAN+rVV10", "starting_structure": "a calculated one from the Materials Project"}, "ground_state": {"method": "r²SCAN+rVV10", "program": "dft", "energy_above_hull_meV_per_atom": 0, "magnetic_order": "none"}, "notes_on_the_results": {"notes": ["No barrier is given for S by vacancies, since one candidate hop's saddle wasn't reached or wasn't sought, and the learned potential's rough energy halfway along it, 1.39 eV in this supercell, leaves open that this hop gives a lower path, once 0.44 eV is allowed for that energy's error. The search ran in the learned potential PET-MAD, in a supercell of 72 atoms that repeats every 8.8 Å, with the crystal's lattice held. The vacancy is made by removing S²⁻, against a uniform background charge. As the potential relaxes it in this supercell, without DFT, the vacancy is lowest at S5. It is 0.25 eV higher at S3, 0.41 eV higher at S1, 0.50 eV higher at S4 and 0.55 eV higher at S2. In r²SCAN+rVV10, S2 is the lowest, and S4 is 0.04 eV higher, S5 is 0.07 eV higher, S6 is 0.25 eV higher, S3 is 0.77 eV higher and S1 is 1.27 eV higher. As DFT relaxed S5, an atom moved 0.9 Å, so its energy may be another form's. As DFT relaxed S3, an atom moved 0.9 Å, so its energy may be another form's. As DFT relaxed S1, an atom moved 0.9 Å, so its energy may be another form's. As DFT relaxed S4, an atom moved 1.1 Å, so its energy may be another form's. As DFT relaxed S2, an atom moved 0.9 Å, so its energy may be another form's. Energies are counted from the vacancy's lowest form, and the potential's values, in the same supercell, are in brackets. Those values and all of the potential's other figures below come from structures that the potential relaxed and DFT didn't. The potential's figures are counted from its own lowest form, which it puts 0.55 eV below the one that is lowest in r²SCAN+rVV10. The vacancy's hops calculated in r²SCAN+rVV10 are one from S5 to S3, of 3.72 Å, with its saddle at 0.86 eV (1.42); one from S2 to S2, of 3.50 Å, at 0.86 eV (1.52); one from S5 to S5, of 3.56 Å, at 0.93 eV (1.31). The potential's own energies, on structures that it relaxed and DFT didn't, give 1.31 eV in this supercell. Taken as they stand, DFT's give a path along b at 0.86 eV. That figure is at best an upper limit, and doesn't count as a value. In the supercell the potential has 1.31 eV for the saddle that limits its own easiest path, and on the same structures, with no atom moved, a second potential, PET-OMat, has 1.25 eV."]}, "run_times": {"this_calculation": ["The learned potential PET-MAD, relaxations and nudged elastic bands for a vacancy's hops, then single points of the smaller cell in PET-OMat (71 atoms, at least 17 paths, minima and saddles relaxed again with 287 atoms): 29 min on 16 vCPUs (Intel Xeon).", "The learned potential PET-MAD, finite-difference Hessian to precondition DFT's steps, 9 runs (71 atoms): 39 to 93 s each on 4 vCPUs, summing to 10 min.", "r²SCAN+rVV10 single point, 58 runs (71 atoms, 1 k-point, charged cell): 8 to 41 s each on 16 vCPUs, summing to 12 min.", "Together these used 12 vCPU-hours."]}}